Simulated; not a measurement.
{"formula": "Li5CoH8", "space_group": "Cmmm", "property": "refractive index and optical absorption", "method": {"name": "r²SCAN by independent particles, moved to HSE06's gap, without excitons, local fields, phonons or spin–orbit coupling", "program": "dft"}, "notes": ["The onsets share the error of HSE06's gap. In our tests on eight compounds of Cr, Fe, Co or Ni without moments, HSE06's gap was always wider than the measured one, by 0.5 to 2.3 eV, about as much as it lay above plain r²SCAN's.", "Coordinates of k are in the reciprocal axes of the conventional cell.", "The remaining notes are on the crystal's structure and ground state.", "The gap in r²SCAN is typically 20 to 30% too narrow, by our tests."], "caution": "Some of these results are doubtful; see the notes after them.", "structure": {"cell": {"a": 5.526, "b": 7.63, "c": 5.514}, "sites": [["Li", "2a", 0, 0, 0], ["Li", "8m", 0.25, 0.25, 0.2498], ["Co", "2d", 0, 0, 0.5], ["H", "4i", 0, 0.2585, 0], ["H", "4j", 0, 0.2008, 0.5], ["H", "8o", 0.1997, 0, 0.3058]], "relaxed_in": "r²SCAN", "starting_structure": "a calculated one, made by putting other elements into a structure from the Materials Project or the Crystallography Open Database and relaxing it with the learned potential PET-OMat"}, "values": {"refractive_index_at_long_wavelengths": 1.8, "electronic_permittivity": 3.24, "refractive_index_at_589_nm": 1.84, "refractive_index_at_589_nm_by_polarisation": {"along a": 1.85, "along b": 1.83, "along c": 1.85}, "birefringence_at_long_wavelengths": 0.02, "birefringence_at_589_nm": 0.024, "abbe_number": 26, "onset_of_direct_absorption_at_1_per_μm_eV": 4.57, "onset_above_band_gap_eV": 0.99, "onset_of_direct_absorption_at_10_per_μm_eV": 5.35, "direct_absorption_at_589_nm_per_μm": 0, "efficiency_of_an_ideal_solar_cell_0.5_μm_thick_by_direct_absorption_percent": 0.0}, "ground_state": {"method": "r²SCAN", "program": "dft", "energy_above_hull_meV_per_atom": 20, "magnetic_order": "none"}, "notes_on_the_results": {"notes": ["The shift to HSE06's gap, of 1.56 eV, is probably set by d or f levels. It would then be false for the other transitions, and this spectrum far from the real one.", "Every transition is moved up by 1.56 eV, which makes the least direct gap 4.53 eV, as in HSE06. The band gap in HSE06 is 3.58 eV, and without phonons nothing is absorbed between the two.", "The transition across r²SCAN's least direct gap, at the zone-boundary point k = (0, 1, 0.5), is forbidden or nearly so: its Kane energy 2|p|²/m is under 0.01 eV. The first transition at that point whose mean Kane energy is 1 eV or more lies 1.23 eV higher.", "Some polarisation reaches 1 per μm at 4.55 eV, and at 4.69 eV all of them do, a spread of 0.14 eV. By axis, it is first reached at 4.55 eV along a, 4.69 eV along b and 4.57 eV along c.", "Up to 12 eV, the mean ε₂, smoothed by 0.1 eV, has 5 peaks, of which the lowest in energy and the most prominent are 3.2 at 5.6 eV, 5.7 at 6.9 eV, 4.8 at 8.1 eV and 3.9 at 10.0 eV.", "If this gap lies between the filled and the empty d levels of Co, HSE06 may overstate it, since in pyrite it sets such levels over 1 eV farther apart than GW does (Zhang and Jiang, 2021, Front. Chem. 9, 747972). The onsets would then be too high, and the index too low."], "on_the_method": {"known_error": "In our test on pyrite, in which so large a shift was set by d levels, this method put the edge of absorption over 1 eV too high."}}, "run_times": {"this_property": ["HSE06 single point with band energies (14 atoms, 84 k-points, bands at 8 k-points): 12 s on 16 vCPUs (Intel Xeon).", "r²SCAN single point with independent-particle optics (14 atoms, 144 k-points, 72-point k-mesh for the optics, 57 bands, k·p interpolation between the k-points): 39 s on 4 vCPUs (Intel Xeon).", "r²SCAN single point with independent-particle optics (14 atoms, 144 k-points, 1 k-point for the optics, 25 empty bands): 11 s on 4 vCPUs (Intel Xeon).", "Together these used 6.5 vCPU-minutes."]}}